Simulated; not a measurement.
{"formula": "Zn3BeS4", "space_group": "I-42m", "property": "point defect", "of": {"defect": "Li on Be's site"}, "method": {"name": "HSE06 supercell at one k-point, with the atoms held where r²SCAN left them after a search in PBEsol, and corrected for its size", "program": "VASP 6.6.1, with our DFT code for the band gap and the permittivities, and pydefect 0.10.1 for the correction", "known_error": "Only two deep acceptors' levels were checked, which were 0.06 and 0.13 eV deeper than measured; it binds localised holes less deeply than our study in r²SCAN, by up to 2 eV in the widest gaps."}, "notes": ["Charges from +1 to −1 were calculated, in a supercell of 48 atoms whose images lie 9.8 Å apart. There, at one mean-value k-point, away from Γ, VASP relaxed seven defect structures with PBEsol, and then, with r²SCAN, the best at each charge that the defect held. A relaxation stops, often at its first step in the second functional, once it is predicted to gain under 4 meV more in the first or 8 meV in the second, and that gain is counted. One that runs out of steps may have up to 50 meV left. The size correction (after Kumagai and Oba) uses a static permittivity of 8.2 to 8.3 by axis.", "This Li has no valence electron left to give once the defect's charge is −1, so at +1 the further holes are on the host's atoms, some of which may have formed a new bond. Only the nearest neighbours are listed, so longer bonds may be left out.", "The remaining notes are on the crystal's structure and ground state.", "The gap in r²SCAN is typically 20 to 30% too narrow, by our tests."], "caution": "Some of these results are doubtful; see the notes after them.", "structure": {"cell": {"a": 5.262, "c": 10.485}, "sites": [["Zn", "2a", 0, 0, 0], ["Zn", "4d", 0, 0.5, 0.25], ["Be", "2b", 0, 0, 0.5], ["S", "8i", 0.2329, 0.2329, 0.382]], "relaxed_in": "r²SCAN", "starting_structure": "a calculated one from the Alexandria database"}, "values": {"host_band_gap_eV": 4.0, "stable_charges": null, "transition_levels": [{"charges": "+1/-1", "above_valence_band_eV": null, "below_conduction_band_eV": null}]}, "ground_state": {"method": "r²SCAN", "program": "our DFT code", "energy_above_hull_meV_per_atom": 12, "magnetic_order": "none"}, "notes_on_the_results": {"notes": ["VASP then ran HSE06 on four of the defect's structures and on the perfect cell, with the atoms held. Those are the states that were stable in r²SCAN or might become so, and the hybrid hasn't tested any other charge. The valence-band top is the perfect cell's highest level, moved by r²SCAN's step from its k-point to the true top, and the gap of 4.0 eV is HSE06's by our DFT code.", "As the Fermi level rises through the gap, the defect's charge seems to go from +1 to −1. (+1/−1) isn't settled: at a charge of 0, the study in r²SCAN, with self-interaction taken out, traps its hole, and the hybrid binds it less than that study does, and by under 0.6 eV if at all, on a structure from that study. Whatever that state's energy, the charges +1 and −1 cross 0.33 eV above the valence-band top and 3.67 eV below the conduction-band bottom, so the acceptor level is at least that deep. The charge of +1 may not be stable at all, since the state at a charge of 0 may lie lower.", "Counting from the valence-band top, the study from r²SCAN's energies, in the same gap, has (+1/0) unsettled at 0.08 eV; (0/−1) at 0.41 eV. That study's energy at a charge of 0 isn't plain r²SCAN's, whose self-interaction tends to spread a carrier. The trapped hole's energy is taken from its orbital, as calculated in the same structure without that carrier.", "At a charge of −1, it has 4 S at 2.31 Å, where Be had 4 S at 2.13 Å. At a charge of +1, it has 4 S at 2.20 to 2.33 Å, where Be had 4 S at 2.13 Å, and lies 0.5 Å off the site, and 2 S atoms have moved 0.8 Å off their sites.", "With self-interaction taken out, the study in r²SCAN traps a hole 0.41 eV from the valence-band top, at a charge of 0. Methods can differ by half an eV or more on such a carrier, even on one structure.", "These further numbers aren't settled. A state at a charge of 0 isn't counted, since a carrier is bound less than in r²SCAN with its self-interaction taken out. If it is counted, then by HSE06's own states, at +1, 0 and −1, the metastable (0/−1) lies 0.13 eV above the valence-band top. At a charge of 0 another structure lies 0.25 eV lower, but there a carrier has a wide orbital, which in so small a cell gains too much by exchange with itself.", "HSE06 often makes so wide a gap too narrow, by a few tenths of an eV or, in the widest, by over 2 eV, so levels may lie further from one edge or both than is given, and one just inside the true gap may be missed."]}, "run_times": {"this_property": ["Our DFT code, r²SCAN single point (8 atoms, 75 k-points): 5 s on 4 vCPUs (AMD EPYC).", "Our DFT code, HSE06 single point with band energies (8 atoms, 32 k-points, bands at 1 k-point): 16 s on 16 vCPUs (AMD EPYC).", "Our DFT code, r²SCAN single point with band energies (8 atoms, 147 k-points, bands at 4 k-points): 6 s on 4 vCPUs (AMD EPYC).", "Our DFT code, r²SCAN DFPT Γ-point phonons, permittivity and Born charges with their ground state (8 atoms, 75 k-points, further k-points of its own for the field's response): 39 s on 4 vCPUs (AMD EPYC).", "pydefect, finite-size charge corrections, 12 runs: 1 to 3 s each on 4 vCPUs (AMD EPYC), summing to 22 s.", "Its runs, timed or not, include those on the perfect crystal, and the semilocal search for the defect's structures."]}}